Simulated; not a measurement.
{"formula": "CaMgSi", "space_group": "Pnma", "property": "sound speeds, the Debye temperature, and rough estimates of the thermal conductivity", "method": {"name": "Christoffel's equation for sound, starting from the crystal as relaxed in LAK", "program": "VASP 6.6.1", "run_in": "LAK", "by_quantity": ["Debye temperature, longitudinal speed of sound, transverse speed of sound: LAK, from the elastic constants"], "in_general": "The elastic constants, from strained cells in the ground state's own method, give the speeds and the Debye temperature. Cahill's model gives the conductivity of a glass, and Slack's formula a rough one for the crystal, with no scattering calculated and the anharmonicity guessed from Poisson's ratio. In our test on 51 measured crystals, with r²SCAN's elastic constants, Slack's was typically off by a factor of 2.6, either way. The ground state's own program gives the stresses. Our own scripts fit the elastic constants to them, and apply the published formulas."}, "structure": {"cell": {"a": 7.446, "b": 4.419, "c": 8.227}, "sites": [["Ca", "4c", 0.0183, 0.25, 0.1825], ["Mg", "4c", 0.1434, 0.25, 0.5642], ["Si", "4c", 0.2713, 0.25, 0.8865]], "relaxed_in": "LAK", "starting_structure": "a measured one from the Crystallography Open Database"}, "values": {"longitudinal_sound_speed_of_a_polycrystal_in_km/s": 7.29, "shear_sound_speed_of_a_polycrystal_in_km/s": 4.57, "Debye_mean_of_the_sound_speeds_in_km/s": 5.02, "highest_sound_speed_in_any_direction_in_km/s": 7.78, "lowest_sound_speed_in_any_direction_in_km/s": 3.99, "acoustic_impedance_of_a_polycrystal_in_MRayl": 16.6, "Debye_temperature_from_the_elastic_constants_in_K": 529, "least_lattice_thermal_conductivity_at_300_K_by_Cahill's_model_in_W/(m_K)": 0.97, "lattice_thermal_conductivity_at_300_K_by_Slack's_formula_in_W/(m_K)": 18.9}, "notes_on_the_results": {"notes": ["Sound, from the elastic constants by VASP's LAK: in a polycrystal 7.29 km/s lengthwise and 4.57 in shear, from a bulk modulus of 57.5 GPa, a shear modulus of 47.4 GPa and a density of 2.27 g/cm³. Its acoustic impedance is 16.6 MRayl.", "The three waves' speeds in km/s are 7.41, 4.64 and 4.43 along a; 7.52, 5.06 and 4.64 along b; 6.60, 5.06 and 4.43 along c. Over all directions they range from 3.99 to 7.78.", "Debye temperature: 529 K, from a mean speed of 5.02 km/s, which is over the single crystal's directions and weights the slowest waves most.", "Cahill's model gives 0.97 W/(m K) at 300 K for the conductivity that its lattice would have as a glass, which is roughly the least that it could have.", "Slack's formula gives 19 W/(m K) at 300 K, for 12 atoms in the primitive cell and a Grüneisen parameter of 1.20, which is only guessed from Poisson's ratio, 0.18. No scattering of phonons was calculated."]}, "run_times": {"this_calculation": ["The learned potential PET-OMat, finite-difference Hessian to precondition DFT's relaxation, 6 runs (12 atoms): 7 to 10 s each on 4 vCPUs (Intel Xeon), summing to 51 s.", "VASP, LAK relaxation in a fixed cell for the elastic constants, 6 runs (12 atoms, 728 k-points, 3 steps): 10 to 18 min each on 32 vCPUs, summing to 74 min.", "Together these used 40 vCPU-hours."]}}